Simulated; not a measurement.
{"formula": "KLi2Cu2As2", "space_group": "R-3m", "property": "electric field gradients and quadrupole couplings", "method": {"name": "r²SCAN", "program": "dft", "known_error": "In our tests on 74 crystals, 83 quadrupole couplings of various elements lay typically 10% from the measured ones, and within 25% four times in five, though small ones can be far off."}, "notes": ["The gradients are for atoms at rest. Vzz is the tensor's principal value of largest size. A coupling is the size of eQVzz/h, for the isotope's tabulated quadrupole moment Q (Stone, IAEA, INDC(NDS)-0833, 2021)."], "caution": "Some of these results are doubtful; see the notes after them.", "values": {"sites": {"K": {"Vzz_1e21_V_per_m2": -1.8, "asymmetry": 0.0, "isotope": "39K", "quadrupole_coupling_size_MHz": 2.63, "highest_NQR_line_MHz": 1.31}, "Li": {"Vzz_1e21_V_per_m2": -0.02}, "Cu": {"Vzz_1e21_V_per_m2": 2.97, "asymmetry": 0.0, "Vzz_axis": "along c", "isotope": "63Cu", "quadrupole_coupling_size_MHz": 15.8, "highest_NQR_line_MHz": 7.91}, "As": {"Vzz_1e21_V_per_m2": -9.33, "asymmetry": 0.0, "isotope": "75As", "quadrupole_coupling_size_MHz": 70.2, "highest_NQR_line_MHz": 35.1}}}, "structure": {"cell": {"a": 4.097, "c": 27.266}, "sites": [["K", "3a", 0, 0, 0], ["Li", "6c", 0, 0, 0.1404], ["Cu", "6c", 0, 0, 0.431], ["As", "6c", 0, 0, 0.2402]], "relaxed_in": "r²SCAN", "starting_structure": "a calculated one from the Alexandria database"}, "ground_state": {"method": "r²SCAN", "program": "dft", "energy_above_hull_meV_per_atom": 0, "magnetic_order": "none"}, "notes_on_the_results": {"notes": ["By Löwdin's projections, Cu's d orbitals hold 9.76 electrons, and dxy + dx²−y² − (dxz + dyz)/2 − dz² is −0.13, with z along the axis of Vzz. These counts move charge from anions to cations, so they compare only between sites with like neighbours, and to about 0.03 electron. A positive imbalance makes Vzz more positive, but uneven p orbitals, which aren't counted, often outweigh it.", "At K, Li and As, a coarser mesh of k-points may change the gradient by up to a quarter, or by 0.04 × 10²¹ V/m² where it is small.", "At Li the asymmetry comes out as 0.00, and 7Li's coupling and highest NQR line as 0.022 and 0.011 MHz. Only Vzz is given as a value, and it shows only that the gradient is near zero, since in a metal so small a one may be mostly the k-mesh's noise."]}, "run_times": {"this_property": ["r²SCAN single point with electric field gradients (7 atoms, 3,267 k-points): 18 s on 16 vCPUs (Intel Xeon).", "r²SCAN single point with electric field gradients (7 atoms, 1,728 k-points): 27 s on 4 vCPUs (Intel Xeon).", "r²SCAN single point (7 atoms, 722 k-points): 21 s on 4 vCPUs (Intel Xeon).", "Together these used 8.0 vCPU-minutes."]}}